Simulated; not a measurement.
{"formula": "TmOI", "space_group": "P4/nmm", "property": "electronic permittivity and Born charges", "method": {"name": "HSE06 perturbation theory, with the ions held, on the structure from r²SCAN+rVV10", "program": "our DFT code", "known_error": "In our tests of HSE06 on 19 crystals without moments, the electronic permittivity was typically 2% from the measured one, and at worst 35% too low, but no tested crystal had 4f in the core."}, "notes": ["The indices and the reflectance, at normal incidence, hold well below the gap and above the vibrations, and the polarisability is by Clausius and Mossotti's relation. A single permittivity is a mean over directions, and the single index and the reflectance follow from the mean electronic permittivity. The principal indices are listed lowest first, and the birefringence is their spread.", "Tensors have x along a and y in the plane of a and b, and a Born tensor is that of the atom at its site's listed position, with a row for each direction of the field.", "The structure's stability wasn't tested in HSE06.", "The values leave out spin–orbit coupling.", "The remaining notes are on the crystal's structure and ground state.", "Tm is calculated as trivalent, with its 4f electrons held in the core, so their moment and levels are left out. Its PAW file is pslibrary's, regenerated with an added f projector that was set by agreement with VASP.", "Tm's empty 4f level may really lie below the conduction band, and narrow the gap.", "The gap in r²SCAN+rVV10 is usually too narrow, unless a real 4f level lies inside it.", "With spin–orbit coupling a gap in r²SCAN+rVV10 is usually too narrow, so it needn't be nearer the real one than the gap without.", "The ground state's values with spin–orbit coupling are our DFT code's without it, plus the changes that VASP finds in r²SCAN, since our DFT code can't add it with our PAW files that hold 4f electrons in the core."], "caution": "Some of these results are doubtful; see the notes after them.", "structure": {"origin_choice": 2, "cell": {"a": 3.85, "c": 9.156}, "sites": [["Tm", "2c", 0.25, 0.25, 0.1155], ["O", "2a", 0.75, 0.25, 0], ["I", "2c", 0.25, 0.25, 0.6786]], "relaxed_in": "r²SCAN+rVV10", "starting_structure": "a measured one from the Crystallography Open Database"}, "values": {"electronic_permittivity": 4.41, "refractive_index": 2.1, "principal_refractive_indices": [1.981, 2.156, 2.156], "birefringence": 0.175, "reflectance_below_the_gap": 0.126, "electronic_polarisability_Å3_per_formula_unit": 8.61, "electronic_permittivity_tensor": [[4.65, 0, 0], [0, 4.65, 0], [0, 0, 3.92]], "born_charges_e": [{"site": "Tm", "mean": 3.83, "tensor": [[4.26, 0, 0], [0, 4.26, 0], [0, 0, 2.99]]}, {"site": "O", "mean": -2.64, "tensor": [[-2.84, 0, 0], [0, -2.84, 0], [0, 0, -2.24]]}, {"site": "I", "mean": -1.19, "tensor": [[-1.41, 0, 0], [0, -1.41, 0], [0, 0, -0.74]]}]}, "ground_state": {"method": "r²SCAN+rVV10", "program": "our DFT code", "energy_above_hull_meV_per_atom": 0, "magnetic_order_without_4f_moments": "none"}, "notes_on_the_results": {"notes": ["The field's k-mesh was a little too coarse. So HSE06's response is corrected by two thirds of the change that r²SCAN shows from that mesh to a converged one, since HSE06's electronic permittivity changed by about that share in our tests. Uncorrected, the mean electronic permittivity is 4.39.", "The remaining notes are on the crystal's structure and ground state.", "Learned potentials relaxed some other structures of this formula and put them higher, and DFT didn't calculate them, so one may still be lower.", "The ground state's band edges weren't searched for again with spin–orbit coupling, so its gap with that may be too wide."]}, "run_times": {"this_property": ["Our DFT code, HSE06 single point (6 atoms, 16 k-points): 8 s on 16 vCPUs (AMD EPYC).", "Our DFT code, HSE06 DFPT permittivity and Born charges with their ground state, 2 runs (6 atoms): 57 s (16 k-points) and 3.9 min (72 k-points) on 16 vCPUs (AMD EPYC).", "Our DFT code, r²SCAN DFPT permittivity and Born charges with their ground state, 2 runs (6 atoms, 72 k-points): 39 s and 4.3 min (480-point k-mesh for the field's response in a reduced basis, 1,536-point k-mesh for the sum of the electric susceptibility) on 4 vCPUs (AMD EPYC).", "Together these used 99 vCPU-minutes."]}}